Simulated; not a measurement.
{"formula": "Sc5Ni2Ag", "space_group": "I4/mcm", "property": "plasma frequency and Fermi velocity", "method": {"name": "r²SCAN", "program": "The DFT code and BoltzTraP2 26.3.1", "known_error": "In our tests on 28 metals, its plasma frequencies missed the measured ones by 13% in the median and were mostly too high, most of all in the magnets Fe and FeSn, at 1.7 and 2.6 times the measured."}, "notes": ["BoltzTraP2 interpolated the bands from 452 irreducible k-points. The sums over the Fermi surface are at 300 K, without spin–orbit coupling. The plasma frequency is Drude's, unscreened. All electrons are taken to have one mean free path λ, which isn't calculated. Correlations that make electrons heavier are left out.", "These are the figures of the magnetic order that is given, and can change much with that order."], "caution": "The crystal's structure or ground state is in some doubt; see the notes after the results.", "values": {"plasma_frequency_eV": 1.92, "rms_fermi_velocity_1e5_m_per_s": 1.84, "resistivity_times_mean_free_path_1e-16_ohm_m2": 28.1, "lowest_plasma_frequency_eV": 1.83, "highest_plasma_frequency_eV": 2.08, "resistivity_times_mean_free_path_along_best_axis_1e-16_ohm_m2": 27.1, "resistivity_times_mean_free_path_along_worst_axis_1e-16_ohm_m2": 28.6, "spin_polarisation_of_current_percent": -2}, "structure": {"cell": {"a": 7.196, "c": 11.977}, "sites": [["Sc", "4c", 0, 0, 0], ["Sc", "16l", 0.1592, 0.6592, 0.1367], ["Ni", "8h", 0.3697, 0.8697, 0], ["Ag", "4a", 0, 0, 0.25]], "relaxed_in": "r²SCAN", "starting_structure": "a calculated one from the Alexandria database"}, "ground_state": {"method": "r²SCAN", "program": "dft", "energy_above_hull_meV_per_atom": 28, "magnetic_order": "ferromagnetic", "kind_of_order_is_decided_in_this_method": false}, "notes_on_the_results": {"notes": ["The plasma frequency is 1.83 eV in the ab plane and 2.08 along c, with a root mean square of 1.92.", "The resistivity times λ is 28.6 × 10⁻¹⁶ Ω m² in the ab plane and 27.1 along c, with a harmonic mean of 28.1.", "The mean plasma frequency is 1.34 eV for the majority spin and 1.37 eV for the minority spin, which add in squares. In these sums the two spins have 0.39 and 0.41 states per eV and atom, with root-mean-square velocities of 1.84 and 1.84 × 10⁵ m/s. With one relaxation time, the current's spin polarisation is 2%, in favour of the minority spin.", "The remaining notes are on the crystal's structure and ground state.", "The magnetic order is undecided, since a rougher run with opposed spins, which are slight within the atomic spheres, ended near or below parallel spins and wasn't followed up. DFT often gives a metal weak moments that the real one lacks, so this one's may not be real."]}, "run_times": {"this_property": ["r²SCAN single point with band energies, 7 runs (16 atoms, 7×7×7 k-mesh, spin-polarised): from 19 s (bands at 30 k-points) to 2.4 min (bands at 320 k-points) on 16 vCPUs, summing to 10 min.", "BoltzTraP2, band interpolation and Boltzmann transport, 4 runs (16 atoms): from 5 s (23 bands, 30 irreducible k-points) to 16 s (24 bands, 452 irreducible k-points) on 4 vCPUs, summing to 38 s.", "Together these used 2.7 vCPU-hours."]}}